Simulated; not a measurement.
{"formula": "Ca2MgAu4Zn3", "space_group": "P-4m2", "property": "optical response and colour of a metal", "method": {"name": "r²SCAN", "program": "dft", "known_error": "In our tests on 21 metals, its reflectance near 633 nm missed the measured one by 4 percentage points in the median, but by 19 to 28 in copper, TiN and AuAl₂, and in an earlier test by 38 in VN."}, "notes": ["The spectrum is that of independent particles, without local fields or spin–orbit coupling. The free electrons' damping isn't calculated, but taken as 0.1 eV. The transitions between bands are smeared by 0.1 eV, and their lifetimes, which would smooth peaks and dips, are left out.", "A reflectance is a flat surface's at normal incidence, and the colour is that of its mirror reflection in daylight. They and ε are means over polarisations. The film is free-standing and has that mean ε, and the sunlight is AM1.5G. The sphere is far smaller than the wavelength, and a value for a range is a mean over photon energy.", "r²SCAN puts the filled d bands of Au too high, so any transitions from them begin too low, in a true metal by some tenths of an eV.", "The lowest plasmon is taken as the first energy at which ε₁ rises through zero with an ε₂ under 2, or under 5 if that zero is sharp. The strongest peak of energy loss can lie far higher. Over 8 eV ε₁ often grazes zero, so the plasmon can be many eV wide, and another zero could have counted. Its energy hasn't been tested against measurement."], "structure": {"cell": {"a": 4.301, "c": 11.1}, "sites": [["Ca", "2g", 0, 0.5, 0.2645], ["Mg", "1a", 0, 0, 0], ["Au", "1c", 0.5, 0.5, 0.5], ["Au", "1d", 0, 0, 0.5], ["Au", "2g", 0, 0.5, 0.8557], ["Zn", "1b", 0.5, 0.5, 0], ["Zn", "2g", 0, 0.5, 0.6295]], "relaxed_in": "r²SCAN", "starting_structure": "a calculated one from the Alexandria database"}, "values": {"unscreened_plasma_energy_of_free_electrons_eV": 5.39, "least_unscreened_plasma_energy_over_polarisations_eV": 4.77, "polarisation_of_plasmon_and_onset": "across c", "lowest_plasmon_eV": 8.26, "interband_onset_eV": null, "reflectance_percent": {"450 nm": 73, "550 nm": 76, "633 nm": 78, "650 nm": 80}, "permittivity_at_633_nm": {"ε1": -15, "ε2": 9.1}, "interband_ε2": {"0.5 eV": 118, "0.75 eV": 72, "1 eV": 46, "1.25 eV": 31, "1.5 eV": 18, "2 eV": 8.8, "3 eV": 3.9, "5 eV": 5.4}, "plasmonic_quality_−ε1/ε2_at_633_nm": 1.7, "colour_CIELAB": {"L*": 90, "a*": -1, "b*": 3, "C*": 3}, "sunlight_absorbed_by_an_opaque_piece_percent": 21, "daylight_through_a_10_nm_film_percent": 36, "width_of_hyperbolic_range_eV": 0.0, "absorption_of_a_small_sphere_in_water_um2_per_um3": {"400 to 700 nm": 25, "700 to 1350 nm": 2.5}, "mean_interband_ε2_from_800_to_2500_nm": 53}, "ground_state": {"method": "r²SCAN", "program": "dft", "energy_above_hull_meV_per_atom": 45, "magnetic_order": "none"}, "notes_on_the_results": {"notes": ["The free electrons' plasma energy is 5.39 eV (5.7 across c and 4.8 along c). The plasmon is given for light polarised across c, where the crystal conducts best. That polarisation's ε₁ first rises through zero at 4.41 eV, but with an ε₂ of 3.8 that is too damped to count as a plasmon. With such a loss a zero counts only if its width is under a fifth of its energy, and this one's width is 2.54 eV. The lowest zero that is sharp, or has little loss, is the plasmon at 8.26 eV.", "Up to 8 eV, the mean ε₂ of the transitions between bands has a local peak of 5.5 at 5.1 eV. For light polarised across c, the ε₂ of the transitions between bands is already over 1 at 0.3 eV, the lowest energy that is looked at, so no onset is given. A clear window, in which it stays under 1 just above the plasmon, is looked for only where the plasmon lies under 5 eV.", "At 633 nm, by axis, ε is −13 + 10i across c and −20 + 6.8i along c. Depending on the polarisation, it reflects 74% across c and 87% along c, a contrast of 13 points.", "Between 0.5 and 5 eV, a small sphere of it in water absorbs with its most prominent peak at 3.45 eV, where its cross-section for each volume is 115 μm² per μm³ and ε is −2.4 + 2.1i for the polarisation that absorbs most. The sphere's plasmon needs ε₁ near −3.5 and a small ε₂.", "From 4.18 eV to 4.41 eV, ε₁ is negative for one polarisation and positive for another, and that is the widest of several such stretches. But to count as hyperbolic it has to be larger in size than ε₂ in both, and no such range is 0.05 eV wide. Within that stretch it comes nearest at 4.38 eV, where ε is −0.10 + 3.7i across c and 0.11 + 3.9i along c."]}, "run_times": {"this_property": ["r²SCAN single point with independent-particle optics (10 atoms, 294 k-points, 147-point k-mesh for the optics, 146 bands, k·p interpolation between the k-points): 89 s on 4 vCPUs (AMD EPYC)."]}}